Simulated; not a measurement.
{"material": "GaN with Gd on 25% of the cation sites, stress-free", "series": ["GaN with 12 X on cation sites, in a cell of 48 formula units, stress-free: the element X changes", "GaN with n Gd on cation sites, in a cell of 48 formula units, stress-free: the number n changes"], "method": "Plane-wave PAW DFT in our DFT code, with static nuclei, in a neutral periodic cell of 48 formula units, Ga36Gd12N48. Structures were searched with the learned potential PET-MAD, which also proposed the steps, and relaxed on r²SCAN+rVV10's forces at the k-point (¼, ¼, ¼). Values in r²SCAN, PBEsol and LDA are each relaxed again in that functional, on its own lattice, and HSE06's are single points on the r²SCAN+rVV10 structures. Energies, gaps and charges are taken on four k-points that include Γ, after a search for lower electronic states, which also tries spin in the main method, and in the others if the gap is narrow. A gap is between the last filled and the first empty level there, a defect's included. The smooth cutoff is centred at 570 eV, or 510 eV in HSE06. The cell's size and c/a are free, and it keeps its hexagonal or cubic shape. The cations are in one fixed quasi-random arrangement. The 4f shell of Gd is held in the core. Coordinations are Hoppe's effective ones, with their weighted bond lengths. The layered structure is the wurtzite's own cell, relaxed with each column's mean buckling held at zero, so it needn't be a minimum. Rock salt and zinc blende have a quasi-random arrangement of their own. Two cells' levels are lined up by the mean electrostatic potential at their N atoms. There is no vibrational, surface or interface energy.", "known_errors": ["The checks against measurements give mean differences, for r²SCAN+rVV10 unless another method is named. Our marks were set beforehand. A value's is in brackets, and changes between compositions or stresses have to be within 50% of their size, with 80% going the right way.", "The lattice constant a, against AlScN and GaScN films: 0.8% off on 13 values (mark 1%); the changes are 31% off; 9 of 9 go the right way. This met our marks.", "The ratio c/a, against AlScN, AlBN, GaScN and ZnMgO films: 0.9% off on 20 values (mark 1.5%); the changes are 33% off; 12 of 12 go the right way. This met our marks.", "The HSE06 gap, against AlScN, AlBN, AlYN and ZnMgO films: 12% off on 13 values (mark 10%); the changes are 39% off; 7 of 8 go the right way. This missed our marks.", "The dopant's share past which rock salt is lower than wurtzite, against where it first appears in films: 33% off on 4 values (mark 25%). This missed our marks. It's 49% against 35 to 40% in AlScN, 37% against 58% in ZnMgO, and 19% against 30% in AlCrN.", "Other dopants weren't checked, nor the effects of vacancies or strain.", "VASP's r²SCAN+rVV10 differs by 1% on 7 energies (of 339 meV per formula unit on average).", "In undoped crystals, on 33 energies (of 350 meV per formula unit on average), the differences from the RPA are 3% for r²SCAN+rVV10, 5% for r²SCAN, 9% for PBEsol, 6% for LDA and 4% for HSE06.", "A doped cell's stress-free phases are searched twice, the second time harder. So a lower form may remain.", "Another quasi-random arrangement of the dopants changed 36 energies between phases by 5% on average, and 27 meV per formula unit at most."], "energy_over_the_wurtzite_phase_meV_per_formula_unit": {"layered hexagonal (held flat)": {"r²SCAN+rVV10": 336.0, "r²SCAN": 340.5, "PBEsol": 306.5, "LDA": 318.4, "HSE06": 338.2, "methods_agree_on_the_sign": "yes"}, "zinc blende": {"r²SCAN+rVV10": 74.5, "r²SCAN": 74.2, "PBEsol": 68.5, "LDA": 69.3, "HSE06": 80.3, "methods_agree_on_the_sign": "yes"}}, "lowest_of_these": {"r²SCAN+rVV10": "wurtzite", "r²SCAN": "wurtzite", "PBEsol": "wurtzite", "LDA": "wurtzite", "HSE06": "wurtzite"}, "changes": {"from": "GaN, stress-free", "the layered hexagonal (held flat) phase's energy over the wurtzite phase's, in meV per formula unit": {"r²SCAN+rVV10": -154.2, "r²SCAN": -154.9, "PBEsol": -161.6, "LDA": -168.6, "HSE06": -151.5, "methods_agree_on_the_sign": "yes"}, "the zinc blende phase's energy over the wurtzite phase's, in meV per formula unit": {"r²SCAN+rVV10": 60.8, "r²SCAN": 60.2, "PBEsol": 56.9, "LDA": 58.5, "HSE06": 61.4, "methods_agree_on_the_sign": "yes"}, "the wurtzite phase's gap, in eV": {"r²SCAN+rVV10": -0.26, "r²SCAN": -0.24, "PBEsol": -0.2, "LDA": -0.27, "HSE06": -0.33, "methods_agree_on_the_sign": "yes"}, "the wurtzite phase's last filled and first empty levels, in eV": {"HSE06": [-0.37, -0.7]}}, "phases": {"wurtzite": {"search": "PET-MAD relaxed 51 starts, of which 51 kept this phase, and r²SCAN+rVV10 refined 2.", "r²SCAN+rVV10": {"a_A": 3.347, "c_A": 5.305, "c_over_a": 1.585, "mean_u": 0.3848, "least_and_most_buckling_of_a_column_A": [0.26, 0.75], "volume_per_cation_site_A3": 25.74, "by_element": {"Ga": {"coordination": 4.0, "bond_A": 1.967, "bader_charge_e": 1.62}, "Gd": {"coordination": 4.0, "bond_A": 2.257, "bader_charge_e": 1.89}, "N": {"coordination": 3.6, "bond_A": 1.999, "bader_charge_e": -1.69}}}, "r²SCAN": {"a_A": 3.355, "c_A": 5.32}, "PBEsol": {"a_A": 3.349, "c_A": 5.304}, "LDA": {"a_A": 3.318, "c_A": 5.256}, "gap_eV": {"r²SCAN+rVV10": 2.11, "r²SCAN": 2.12, "PBEsol": 1.69, "LDA": 1.86, "HSE06": 2.93}}, "layered hexagonal (held flat)": {"r²SCAN+rVV10": {"a_A": 3.484, "c_A": 4.843, "c_over_a": 1.39, "mean_u": 0.5, "least_and_most_buckling_of_a_column_A": [0.0, 0.0], "volume_per_cation_site_A3": 25.46, "by_element": {"Ga": {"coordination": 3.5, "bond_A": 1.967, "bader_charge_e": 1.64}, "Gd": {"coordination": 4.6, "bond_A": 2.281, "bader_charge_e": 1.9}, "N": {"coordination": 3.3, "bond_A": 2.009, "bader_charge_e": -1.7}}}, "r²SCAN": {"a_A": 3.485, "c_A": 4.899}, "PBEsol": {"a_A": 3.491, "c_A": 4.814}, "LDA": {"a_A": 3.461, "c_A": 4.761}, "gap_eV": {"r²SCAN+rVV10": 1.38, "r²SCAN": 1.39, "PBEsol": 0.99, "LDA": 1.18, "HSE06": 2.1}, "last_filled_and_first_empty_levels'_shifts_from_the_wurtzite_phase_eV": {"HSE06": [0.66, -0.17]}}, "rock salt": {"search": "PET-MAD relaxed 51 starts, of which 51 kept this phase, and r²SCAN+rVV10 refined 4.", "not_found": "In r²SCAN+rVV10 it distorted past our own limit of 0.40 Å rms. It ended 0.46 Å rms from that lattice's sites. That end lies at +538.7 meV per formula unit from the wurtzite phase."}, "zinc blende": {"search": "PET-MAD relaxed 51 starts, of which 51 kept this phase, and r²SCAN+rVV10 refined 2.", "r²SCAN+rVV10": {"a_A": 4.69, "volume_per_cation_site_A3": 25.79, "by_element": {"Ga": {"coordination": 4.0, "bond_A": 1.969, "bader_charge_e": 1.61}, "Gd": {"coordination": 4.0, "bond_A": 2.246, "bader_charge_e": 1.87}, "N": {"coordination": 3.6, "bond_A": 2.0, "bader_charge_e": -1.67}}}, "r²SCAN": {"a_A": 4.702}, "PBEsol": {"a_A": 4.692}, "LDA": {"a_A": 4.648}, "gap_eV": {"r²SCAN+rVV10": 2.0, "r²SCAN": 2.0, "PBEsol": 1.56, "LDA": 1.73, "HSE06": 2.82}, "last_filled_and_first_empty_levels'_shifts_from_the_wurtzite_phase_eV": {"HSE06": [-0.02, -0.13]}}}, "r²SCAN+rVV10_structure_of_the_wurtzite_phase": {"cell_A": [[10.042, 0.0, 0.0], [0.0, 11.595, 0.0], [0.0, 0.0, 10.61]], "fractional_positions": {"Ga": "0.0005 0.0074 0.9965; 0.1594 0.2528 0.0027; 0.9968 0.1621 0.2498; 0.1606 0.4113 0.2433; 0.9896 0.0025 0.5024; 0.1433 0.2558 0.4992; 0.9901 0.1708 0.7502; 0.1530 0.4159 0.7528; 0.9984 0.4977 0.9942; 0.0045 0.6739 0.2557; 0.1517 0.9232 0.2629; 0.9897 0.4975 0.5048; 0.1501 0.7548 0.5066; 0.9848 0.6624 0.7426; 0.1540 0.9200 0.7452; 0.3264 0.1779 0.2691; 0.5073 0.4060 0.2636; 0.5135 0.2467 0.4976; 0.3314 0.4956 0.0092; 0.5017 0.7473 0.9939; 0.5128 0.9250 0.2616; 0.5156 0.7499 0.5078; 0.5090 0.9102 0.7430; 0.8368 0.2465 0.9957; 0.6734 0.1582 0.2640; 0.6795 0.9950 0.5045; 0.8332 0.2493 0.5069; 0.6784 0.1612 0.7434; 0.8402 0.4172 0.7534; 0.6656 0.5036 0.9970; 0.8364 0.7453 0.9939; 0.8428 0.9203 0.2540; 0.6815 0.5026 0.5091; 0.8341 0.7505 0.5031; 0.6819 0.6723 0.7522; 0.8448 0.9139 0.7453", "Gd": "0.1370 0.7531 0.9946; 0.3330 0.9973 0.0168; 0.5091 0.2599 0.0150; 0.3344 0.9942 0.4796; 0.3207 0.1625 0.7371; 0.5102 0.4157 0.7356; 0.3338 0.6737 0.2413; 0.3209 0.4914 0.4804; 0.3305 0.6733 0.7440; 0.6804 0.9900 0.9931; 0.8446 0.4114 0.2442; 0.6723 0.6748 0.2412", "N": "0.0005 0.0046 0.1865; 0.1582 0.2472 0.1910; 0.9912 0.1629 0.4370; 0.1268 0.4072 0.4239; 0.9964 0.0092 0.6867; 0.1338 0.2616 0.6823; 0.9987 0.1698 0.9379; 0.1630 0.4163 0.9421; 0.0250 0.5195 0.1761; 0.1524 0.7689 0.2043; 0.9943 0.6618 0.4422; 0.1354 0.9109 0.4433; 0.9976 0.5007 0.6900; 0.1351 0.7589 0.6935; 0.9692 0.6461 0.9222; 0.1531 0.9346 0.9267; 0.3308 0.0070 0.2395; 0.5038 0.2401 0.2277; 0.3247 0.1958 0.4554; 0.5272 0.4113 0.4515; 0.3325 0.9714 0.6942; 0.5194 0.2299 0.6798; 0.3216 0.1795 0.9492; 0.4981 0.4390 0.9431; 0.3366 0.4731 0.2035; 0.5018 0.7815 0.1739; 0.3316 0.6899 0.4656; 0.5317 0.9050 0.4416; 0.3102 0.4883 0.6879; 0.5282 0.7514 0.6884; 0.3352 0.6603 0.9705; 0.4996 0.8986 0.9226; 0.6741 0.0004 0.2073; 0.8313 0.2271 0.1817; 0.6758 0.1596 0.4479; 0.8317 0.4127 0.4561; 0.6777 0.9956 0.6934; 0.8325 0.2532 0.6914; 0.6837 0.1717 0.9248; 0.8324 0.4126 0.9465; 0.6510 0.4890 0.1807; 0.8588 0.7636 0.1787; 0.6736 0.6626 0.4523; 0.8367 0.9129 0.4405; 0.6963 0.5147 0.6931; 0.8357 0.7550 0.6862; 0.6695 0.6685 0.9454; 0.8645 0.9010 0.9282"}}, "run_times": ["one phase's search with PET-MAD, and its r²SCAN+rVV10 relaxations in our DFT code, 3 runs (96 atoms): 182 to 343 s each on 4 vCPUs (AMD EPYC).", "one phase's search with PET-MAD, and its r²SCAN+rVV10 relaxations in our DFT code, 3 runs (96 atoms): 130 to 732 s each on 8 vCPUs (AMD EPYC, Intel Xeon).", "one route's r²SCAN+rVV10 relaxations and elastic bands in our DFT code, with starts and steps from PET-MAD (96 atoms): 1,218 s on 4 vCPUs (AMD EPYC).", "r²SCAN+rVV10 single points in our DFT code, with a search for lower electronic states and Bader charges (96 atoms): 396 s on 16 vCPUs (AMD EPYC).", "the phases, bands and saddle relaxed again in r²SCAN, in our DFT code, with steps from PET-MAD (96 atoms): 658 s on 8 vCPUs (AMD EPYC).", "r²SCAN single points in our DFT code, with a search for lower electronic states (96 atoms): 164 s on 16 vCPUs (AMD EPYC).", "the phases, bands and saddle relaxed again in PBEsol, in our DFT code, with steps from PET-MAD (96 atoms): 393 s on 8 vCPUs (AMD EPYC).", "PBEsol single points in our DFT code, with a search for lower electronic states (96 atoms): 130 s on 16 vCPUs (AMD EPYC).", "the phases, bands and saddle relaxed again in LDA, in our DFT code, with steps from PET-MAD (96 atoms): 452 s on 8 vCPUs (AMD EPYC).", "LDA single points in our DFT code, with a search for lower electronic states (96 atoms): 107 s on 16 vCPUs (AMD EPYC).", "HSE06 single points in our DFT code, with a search for lower electronic states (96 atoms): 81 s on one H200."]}